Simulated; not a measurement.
{"formula": "Ba2Cu2TeSF2", "space_group": "P4mm", "property": "band gap under pressure", "method": {"name": "r²SCAN, from cells of slightly less and more volume with the shape and atoms relaxed, at 0 K", "program": "dft", "known_error": "In our tests of r²SCAN on nine mostly stiff crystals without moments, the gap's dE/d ln V was on average 1.0 eV from the measured one and its dE/dP 7 meV per GPa, though a soft crystal's error per GPa can be many times that."}, "notes": ["The slopes leave out spin–orbit coupling, which can change them.", "The remaining notes are on the crystal's structure and ground state.", "r²SCAN puts Cu's and Ag's filled d levels too high, so such a compound's gap is typically 0.6 to 1.1 eV too narrow, and can close."], "caution": "Some of these results are doubtful; see the notes after them.", "values": {"gap_slope_with_pressure_meV_per_GPa": -11.6, "gap_slope_with_log_volume_eV": 0.68, "least_direct_gap_slope_with_log_volume_eV": 0.68, "hydrostatic_bulk_modulus_GPa": 58.3}, "structure": {"cell": {"a": 4.242, "c": 9.36}, "sites": [["Ba", "1a", 0, 0, 0], ["Ba", "1b", 0.5, 0.5, 0.3331], ["Cu", "2c", 0.5, 0, 0.7016], ["Te", "1a", 0, 0, 0.5314], ["S", "1b", 0.5, 0.5, 0.8347], ["F", "2c", 0.5, 0, 0.1684]], "relaxed_in": "r²SCAN", "starting_structure": "a calculated one from the Open Quantum Materials Database"}, "ground_state": {"method": "r²SCAN", "program": "dft", "energy_above_hull_meV_per_atom": 20, "band_gap_eV": 1.55, "band_gap_with_spin_orbit_eV": 1.45, "magnetic_order": "none"}, "notes_on_the_results": {"notes": ["With 2% less and more volume (steps of 0.02 in ln V), and the shape and atoms relaxed, the pressure changes by +1.22 and −1.11 GPa, which is a bulk modulus of 58.3 GPa. Each 1% of volume changes a by 0.28% and c by 0.43%.", "The r²SCAN gap changes by −14 meV when squeezed and by +13 meV when stretched, so dE/d ln V is 0.68 eV and dE/dP is −11.6 meV per GPa.", "The gap stays direct, so the least direct gap has nearly the same slope.", "A small strain leads to a lower energy, so the structure may be unstable, and these results are for it with its symmetry kept.", "A slope of under 1 eV in the volume is within the method's error, so even its sign is unsure."]}, "run_times": {"this_property": ["r²SCAN relaxation in a fixed cell, 7 runs (8 atoms, 256 k-points): from 15 s (1 step) to 38 s (4 steps) on 4 vCPUs (AMD EPYC), summing to 2.9 min.", "r²SCAN single point with band energies, 3 runs (8 atoms, 64 k-points, bands at 30 k-points): 11 to 12 s each on 4 vCPUs (AMD EPYC), summing to 34 s.", "Together these used 14 vCPU-minutes."]}}